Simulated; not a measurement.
{"formula": "CuS2", "space_group": "Pnnm", "property": "Raman spectrum", "method": {"name": "harmonic modes at Γ, from force constants by perturbation theory in r²SCAN", "program": "The DFT code, with our own scripts for the modes and their symmetries", "known_error": "In our tests on 8 metals, half of 23 measured Raman lines were met within 2.1%, but three were 13 to 15% off."}, "notes": ["Only a few kinds of bond are examined in naming a mode's motion, so it may also stretch others.", "The lines' areas aren't calculated.", "The k-points can move a metal's low modes far: in our tests a denser mesh raised one by half in one metal, and made a large imaginary one real in another."], "caution": "Some of these results are doubtful; see the notes after them.", "structure": {"cell": {"a": 4.701, "b": 5.824, "c": 3.588}, "sites": [["Cu", "2a", 0, 0, 0], ["S", "4g", 0.1722, 0.3956, 0]], "relaxed_in": "r²SCAN", "starting_structure": "a calculated one from the Materials Project"}, "values": {"lines_allowed_by_symmetry": 6, "strongest_line_cm-1": null, "strongest_line_percent_of_area": null, "strongest_line_efficiency_1e-9_per_cm_per_sr": null, "total_efficiency_1e-9_per_cm_per_sr": null, "lines": [{"frequency_cm-1": 183, "symmetry": "B3g", "kinetic_energy_and_motion": "S 100%; turns S₂ groups"}, {"frequency_cm-1": 205, "symmetry": "B2g", "kinetic_energy_and_motion": "S 100%; turns S₂ groups"}, {"frequency_cm-1": 228, "symmetry": "Ag", "kinetic_energy_and_motion": "S 100%; turns S₂ groups"}, {"frequency_cm-1": 288, "symmetry": "B1g", "kinetic_energy_and_motion": "S 100%; turns S₂ groups"}, {"frequency_cm-1": 520, "symmetry": "B1g", "kinetic_energy_and_motion": "S 100%; stretches S–S"}, {"frequency_cm-1": 523, "symmetry": "Ag", "kinetic_energy_and_motion": "S 100%; stretches S–S"}], "optical_modes_by_where_symmetry_allows_them": {"Raman": "2Ag + 2B1g + B2g + B3g", "infrared": "B1u + 3B2u + 3B3u", "neither Raman nor infrared": "2Au"}}, "ground_state": {"method": "r²SCAN", "program": "dft", "energy_above_hull_meV_per_atom": 7, "magnetic_order": "none"}, "notes_on_the_results": {"notes": ["In r²SCAN the crystal has no gap, so any laser would be in resonance.", "A separate calculation of its harmonic spectrum, by frozen waves, found no imaginary mode at its own wavevectors."]}, "run_times": {"this_property": ["r²SCAN DFPT Γ-point phonons with their ground state (6 atoms, 840 k-points): 3.3 min on 16 vCPUs (AMD EPYC)."]}}